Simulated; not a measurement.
{"formula": "CrNiRh2", "space_group": "P4/mmm", "property": "Bader charges", "method": {"name": "r²SCAN, with Bader's analysis of the density", "program": "our DFT code", "known_error": "In our tests on over 100 crystals, our DFT code's and VASP's mean charges of an element differed by 0.01 e in the median, and by about 0.3 e at most, in perchlorates, where our DFT code's match a calculation with all the electrons."}, "notes": ["A Bader charge is not an oxidation state: in a salt it's usually smaller, and in an alloy it also counts how the atoms share the space.", "Our own script averages the atoms' charges, and gives any maximum of the density on a bond between two like atoms of a non-metal or metalloid to those atoms.", "Electrons between the atoms, as in an electride, count as an atom's unless the density has a maximum there.", "The remaining notes are on the crystal's structure and ground state.", "r²SCAN puts the magnetic metals Cr, Fe and Co too low in energy beside many of their compounds, so one that has been made can seem unstable, most of all where that element is among its competing phases.", "r²SCAN can give a metal moments that are too large, or that the real one lacks, and can choose the wrong order."], "values": {"mean_charges_e": {"Cr": 0.97, "Ni": 0.0, "Rh": -0.48}, "mean_basin_volumes_Å3": {"Cr": 9.7, "Ni": 11.1, "Rh": 15.3}}, "structure": {"cell": {"a": 3.768, "c": 3.622}, "sites": [["Cr", "1a", 0, 0, 0], ["Ni", "1c", 0.5, 0.5, 0], ["Rh", "2e", 0, 0.5, 0.5]], "relaxed_in": "r²SCAN", "starting_structure": "a calculated one, made by putting other elements into a structure from the Materials Project or the Crystallography Open Database and relaxing it with the learned potential PET-OMat"}, "ground_state": {"method": "r²SCAN", "program": "our DFT code", "energy_above_hull_meV_per_atom": 28, "magnetic_order": "ferrimagnetic"}, "run_times": {"this_property": ["Our DFT code, r²SCAN single point with Bader charges (4 atoms, 4,050 k-points, spin-polarised): 75 s on 4 vCPUs (AMD EPYC)."]}}